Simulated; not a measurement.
{"formula": "Ti2FeNi", "space_group": "P4/mmm", "property": "relaxed structure and formation energy", "method": {"name": "r²SCAN", "program": "dft", "known_error": "On magnetic metals in our tests, it missed measured formation enthalpies by 0.08 eV per atom and volumes by 2% on average. Its competing phases and elements may have used any of our builds. Put on one zero, their energies agreed within 0.13 meV per atom in nine of ten, but about one magnetic run in fifty ended in another state."}, "notes": ["A learned potential took the relaxation's first steps, and DFT finished it. No distortion of lower symmetry was looked for, except any that an order of spins or orbitals brings, so the crystal may be unstable against one.", "The hull is built from a list of measured and predicted phases of these elements, in the same method. Most of those were relaxed by a learned potential and then loosely by DFT, which in a few left the potential's cell as it was.", "In our tests the cohesive energies of 22 transition metals missed by 0.4 eV per atom on average, and a compound carries its elements' errors in proportion.", "The states at the Fermi level are averaged over about 0.1 eV.", "The formation energy is relative to ω-Ti (lower in r²SCAN than its usual form), ferromagnetic bcc Fe and ferromagnetic fcc Ni.", "r²SCAN puts the magnetic metals Cr, Fe and Co too low in energy beside many of their compounds, so one that has been made can seem unstable, most of all where that element is among its competing phases. In our tests, the formation energies of CoSb, Co₂P, Zr₂Co, HfCo₂, FeGe, FeSi and Cr₃Si lay about 0.1 to 0.2 eV per atom above measured ones, but those of Pt's alloys with Cr or Fe (CrPt₃, FePt, FePt₃ and Fe₃Pt) lay about as far below.", "r²SCAN can give a metal moments that are too large, or that the real one lacks, and can choose the wrong order."], "values": {"formation_energy_eV_per_atom": -0.278, "energy_above_hull_meV_per_atom": 36, "cohesive_energy_eV_per_atom": 4.95, "band_gap_eV": 0.0, "states_at_fermi_level_per_eV_per_atom": 0.87, "unenhanced_sommerfeld_coefficient_mJ_per_K2_per_mol_of_atoms": 2.04, "density_g_per_cm3": 6.55, "volume_Å3_per_atom": 13.33, "magnetic_order": "ferrimagnetic", "kind_of_order_is_decided_in_this_method": true, "net_moment_μB_per_formula_unit": 0.35, "dimensions_of_bonding": 3, "is_polar": false, "nearest_neighbours_Å": {"Ti–Fe": 2.59, "Ti–Ni": 2.59}, "neighbours": {"Ti": "4 Fe at 2.59 Å, 4 Ni at 2.59 Å and 6 Ti (4 at 2.96 and 2 at 3.04 Å)", "Fe": "8 Ti at 2.59 Å, 4 Ni at 2.96 Å and 2 Fe at 3.04 Å", "Ni": "8 Ti at 2.59 Å, 4 Fe at 2.96 Å and 2 Ni at 3.04 Å"}, "lowest_mixture_of_other_formulas": [{"formula": "TiFe", "space_group": "Pm-3m", "share_of_atoms": 0.5, "formation_energy_eV_per_atom": -0.228, "structure_is_from": "the Materials Project"}, {"formula": "TiNi", "space_group": "Cmcm", "share_of_atoms": 0.5, "formation_energy_eV_per_atom": -0.4, "structure_is_from": "the Materials Project"}], "energy_above_that_mixture_meV_per_atom": 36}, "measured": ["Measured on Ti2FeNi (alloy, Pm-3m): formation enthalpy -136.8 kJ/mol, or -0.3545 eV/atom (300 K, solution calorimetry in liquid Al).", "Measured on Ti2FeNi (alloy, Pm-3m): formation enthalpy -136.8 kJ/mol (300 K, solution calorimetry in liquid Al)."], "structure": {"cell": {"a": 4.191, "c": 3.036}, "sites": [["Ti", "2e", 0, 0.5, 0.5], ["Fe", "1a", 0, 0, 0], ["Ni", "1c", 0.5, 0.5, 0]], "relaxed_in": "r²SCAN", "before_relaxation": {"source": "a calculated one from the Alexandria database", "space_group": "P4/mmm", "cell": {"a": 4.223, "c": 2.972}, "sites": [["Ti", "2e", 0, 0.5, 0.5], ["Fe", "1a", 0, 0, 0], ["Ni", "1c", 0.5, 0.5, 0]]}}, "notes_on_the_results": {"notes": ["Another structure of this formula, one built by analogy with a form of Ti₂MnNi, in space group Fm-3m, lies 13 meV per atom above the crystal."]}, "run_times": {"relaxation_and_ground_state": ["The learned potential PET-OMat, first guess at the structure, which DFT may not use (4 atoms): 8 s on 4 vCPUs (Intel Xeon).", "r²SCAN single point, 4 runs (4 atoms, spin-polarised): from 23 s (784 k-points, light settings) to 49 s (160 k-points) on 4 vCPUs (Intel Xeon), summing to 2.5 min.", "r²SCAN relaxation (4 atoms, 700 k-points, spin-polarised, 5 steps): 13 s on 4 vCPUs (Intel Xeon).", "r²SCAN relaxation, 3 runs (spin-polarised): from 10 s (8 atoms, 350 k-points, 5 steps) to 21 s (4 atoms, 3,630 k-points, 6 steps) on 16 vCPUs (Intel Xeon), summing to 50 s.", "r²SCAN single point, 16 runs: from 6 s (4 atoms, 784 k-points, light settings) to 53 s (16 atoms, 196 k-points, spin-polarised, light settings) on 4 vCPUs (Intel Xeon), summing to 5.7 min.", "r²SCAN single point, 2 runs (16 atoms, spin-polarised, light settings): 16 s (256 k-points) and 36 s (224 k-points) on 16 vCPUs (Intel Xeon).", "r²SCAN single point with band energies (4 atoms, 3,630 k-points, bands at 354 k-points, spin-polarised): 10 s on 16 vCPUs (Intel Xeon).", "Together these used 64 vCPU-minutes."]}}